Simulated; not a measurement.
{"formula": "CuNi(CN)4", "space_group": "Cmcm", "property": "a calculation that gave no result", "of": {"calculation": "a fit to the energies of spin orders", "settings": {"transition": "Néel"}}, "method": {"name": "a fit to the energies of spin orders, for the crystal as relaxed in r²SCAN+rVV10", "program": "The DFT code for the ground state"}, "notes": ["The remaining notes are on the crystal's structure and ground state.", "Without a U, the gap in r²SCAN+rVV10 of a compound with moments on an open d shell can be several times too narrow.", "r²SCAN+rVV10 can choose the wrong magnetic order, or give one to a crystal that really has none."], "structure": {"cell": {"a": 9.813, "b": 9.863, "c": 5.981}, "sites": [["Cu", "4c", 0, 0.1126, 0.25], ["Ni", "4c", 0, 0.612, 0.25], ["C", "4c", 0, 0.4266, 0.25], ["C", "4c", 0, 0.7977, 0.25], ["C", "8g", 0.1867, 0.6124, 0.25], ["N", "4c", 0, 0.3091, 0.25], ["N", "4c", 0, 0.9154, 0.25], ["N", "8g", 0.1954, 0.1127, 0.25]], "relaxed_in": "r²SCAN+rVV10", "starting_structure": "a calculated one from the Materials Cloud three-dimensional crystals database, as copied in the data set Massive Atomic Diversity"}, "ground_state": {"method": "r²SCAN+rVV10", "program": "dft", "energy_above_hull_meV_per_atom": 406, "magnetic_order": "antiferromagnetic"}, "notes_on_the_results": {"notes": ["The script that sets up and analyses its runs stopped with an error, which tells nothing about the crystal or the program."]}, "run_times": {"this_calculation": ["r²SCAN+rVV10 single point, 11 runs (40 atoms, spin-polarised): from 9 s to 34 s (both of those: 16 k-points) on 16 vCPUs, summing to 3.0 min.", "r²SCAN+rVV10 single point, 2 runs (20 atoms, 32 k-points, spin-polarised): 17 to 25 s each on 4 vCPUs (AMD EPYC).", "UppASD, classical Heisenberg Monte Carlo temperature scan with the model's ground state, unfinished (4 spins and 8 couplings per cell, supercells of some thousands of spins): 46 s on 16 vCPUs (Intel Xeon).", "Together these used 64 vCPU-minutes."]}}